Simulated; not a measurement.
{"formula": "BaMoO4", "space_group": "I4_1/a", "property": "relaxed structure and ground state", "method": {"name": "HSEsol", "program": "dft", "in_general": "The crystal is relaxed with density functional theory in a plane-wave PAW code, using HSEsol, a hybrid of PBEsol with a quarter of exact exchange at short range, with spin. DFT starts from a learned potential's guess (PET-MAD or PET-OMat) where that lies near the starting structure, and from the starting structure too where the guess goes far. A few collinear magnetic orders are tried wherever a moment survives, and the relaxation keeps the starting symmetry unless such an order lowers it. All this is at 0 K, for perfectly ordered crystals, without zero-point energy, spin–orbit coupling, a Hubbard U or long-range dispersion forces. Here r²SCAN relaxes each crystal first and searches its magnetic orders. HSEsol then relaxes it again on a coarser k-mesh, and its energy is corrected to the usual mesh by the change that r²SCAN shows between the two. In HSE06, where we tested it, that leaves an error of about 2 meV per atom in an insulator, and up to 20 in a metal. Where both functionals give a crystal no moments and a gap of over 0.15 eV, and r²SCAN shows that the coarser mesh displaces its structure, that is corrected in the same way.", "caveats": ["HSEsol keeps HSE06's screening length, which HSE06's authors chose partly by its agreement with 13 solids' measured band gaps, and this crystal may have been among them."]}, "structure": {"origin_choice": 2, "cell": {"a": 5.559, "c": 12.59}, "sites": [["Ba", "4a", 0, 0.25, 0.125], ["Mo", "4b", 0, 0.25, 0.625], ["O", "16f", 0.1213, 0.0179, 0.7026]], "relaxed_in": "HSEsol", "starting_structure": "a measured one from the Crystallography Open Database", "before_relaxation": {"space_group": "I4_1/a", "origin_choice": 2, "cell": {"a": 5.585, "c": 12.829}, "sites": [["Ba", "4a", 0, 0.25, 0.125], ["Mo", "4b", 0, 0.25, 0.625], ["O", "16f", 0.1146, 0.0217, 0.7]]}}, "values": {"volume_Å3_per_atom": 16.21, "density_g_per_cm3": 5.08, "formation_energy_eV_per_atom": -2.611, "band_gap_eV": 5.73, "least_direct_gap_eV": 5.73, "magnetic_order": "none"}, "measured": ["Measured at 298 K: a = 5.585 Å and c = 12.829 Å (Nogueira et al., Journal of Applied Crystallography, 2013; COD 2300459). The relaxed volume is 2.8% smaller. In the measured cell, the relaxed fractional coordinates put every atom within 0.06 Å of its measured place."], "notes_on_the_results": {"notes": ["Relaxed BaMoO₄: space group I4_1/a, 12 atoms in the primitive cell, 16.21 Å³ per atom, 5.08 g/cm³", "Neighbours: Ba has 8 O (4 at 2.72 and 4 at 2.76 Å) [BaO₈ triangular dodecahedron]. Mo has 4 O at 1.75 Å [MoO₄ tetrahedron]. O has 1 Mo at 1.75 Å and 2 Ba at 2.72 and 2.76 Å. The shortest Ba–Mo distance is 3.93 Å.", "Formation energy: −2.611 eV per atom, from bcc Ba (space group Im-3m), bcc Mo (space group Im-3m) and O₂ molecules.", "Magnetism: no moments.", "r²SCAN had relaxed the crystal to 16.76 Å³ per atom.", "Band gap (HSEsol): 5.73 eV, direct, at Γ. On this structure r²SCAN's gap is 4.68 eV, and direct."]}, "run_times": {"this_calculation": ["r²SCAN single point, 4 runs (12 atoms): from 6 s (200 k-points) to 42 s (4×4×4 k-mesh, spin-polarised) on 4 vCPUs (Intel Xeon), summing to 65 s.", "r²SCAN relaxation (12 atoms, 4×4×4 k-mesh, 5 steps): 18 s on 4 vCPUs (Intel Xeon).", "HSEsol relaxation (12 atoms, 16 k-points, 5 steps): 48 s on 16 vCPUs (Intel Xeon).", "r²SCAN single point with band energies, 2 runs (12 atoms, 4×4×4 k-mesh): 5 s (bands at 3 k-points) and 9 s (bands at 44 k-points) on 4 vCPUs (Intel Xeon).", "HSEsol single point with band energies (12 atoms, 32 k-points, bands at 2 k-points): 25 s on 16 vCPUs (Intel Xeon).", "Together these used 26 vCPU-minutes."]}}